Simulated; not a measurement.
{"property": "formation energy and charge levels of a defect in a 2D semiconductor or insulator", "host": "monolayer WSe₂ (2H)", "formula": "WSe2", "defect": "an interstitial of Pd inside the layer", "symbol": "Pd_i", "series": ["Interstitials in monolayer WSe₂, with what is put in changing", "Monolayers with Pd as an interstitial, with the host changing"], "method": "Plane-wave PAW DFT in our DFT code, on a free-standing monolayer that repeats only in its plane, with no symmetry and no vibrations. r²SCAN+rVV10 made 109 rough relaxations in a cell of 48 sites at one k-point, from different sites, remade bonds, random moves and net spins, and from the lowest neutral shapes among 120 relaxations in the learned potential PET-MAD and in another. r²SCAN+rVV10 relaxed the lowest few at each charge in the main cell of 108 sites at Γ, and HSE06, which has no dispersion here, relaxed the lowest few of those, and each charge's shape at the next. r²SCAN+rVV10 also tried HSE06's lowest. rev-vdW-DF2 relaxed only r²SCAN+rVV10's lowest, or failing that HSE06's. Each of these three functionals has its own lattice, which is held. Forces were brought under 0.025 eV/Å. The charges from −2 to +2 were tried. The screened hybrid is a single point on HSE06's structure. It is r²SCAN with a share of exact exchange that follows the sheet's calculated screening, from 6% at short range to 100% at long range. Spin–orbit coupling is only in the values that name it, which are single points with any moment along the normal. Each listed charge's lowest state in the main cell was tested by our DFT code's search for lower electronic states. A charged cell is corrected to a lone defect by our own form of the dielectric-slab correction (after Komsa and others, Phys. Rev. X 4, 031044), with r²SCAN+rVV10's static polarisabilities and the far atoms' potentials.", "lab_check_and_known_error": "This kind missed its lab check for levels, sites and ionisation energies, and passed it for the type of doping. The levels were measured by tunnelling in Mo and W dichalcogenides on substrates, while these sheets are free, and are themselves uncertain by 0.1 to 0.35 eV. With spin–orbit shifts added, HSE06's one-electron levels missed 21 measured depths by 0.30 eV on average (14% of the gap, against a mark of 10%), mostly by being shallower, and ordered 87% of clearly different pairs rightly. Its charge transition levels missed 12 by 0.29 eV (15%), the screened hybrid's by 0.27 (14%), and both ordered only 55% rightly. HSE06 had the measured type of doping in 24 of 26 cases, and the site, shape or spin in 10 of 14, some of them measured on thicker crystals, and two hosts' ionisation energies missed by 3% on average. Before doubtful measurements were set aside those were 25 of 29, 10 of 15 and, for three hosts, 6%. No formation energy was checked against a measurement. In r²SCAN+rVV10, and mostly in Mo and W dichalcogenides, a cell about twice as large moved formation energies and levels by 0.02 eV on average (under 1% of the mean energy or gap), though a shallow carrier's can move by 0.2. In that functional VASP repeated 49 formation energies to 0.02 eV on average (0.7% of their mean size), and 99 levels to under 0.01 eV (0.3% of the gap). In 59 cases from across this kind, a search with three times the starts found an HSE06 state that was over 0.1 eV lower (4% of a typical gap) at 10 of 195 charges, by up to 0.85 eV, though at none in a Mo or W dichalcogenide.", "definitions": "A defect counts as named while its guests stay near their sites and no other atom leaves its own by most of a bond. Other defects of the same atoms, such as swaps, weren't searched in full. Charge transition levels are thermodynamic, between the lowest shapes and spins found at each charge, and include the weakly screened energy of charging a sheet in vacuum. Of the band gaps, only the screened hybrid's and G₀W₀'s have that energy too, so a level just beyond another method's edge (a negative depth) can be inside a free sheet's gap. The screened hybrid's depths can be a few tenths of an eV too large, as its gap is mostly wider than G₀W₀'s and lacks spin–orbit coupling. A substrate or a dielectric would narrow the gap, and make donors and acceptors shallower. A carrier spreads over the cell if its mean weight on the outer half of the atoms is over 60% of that on all. A charge that is only such a carrier isn't counted, and a method that doesn't hold a charge has no value for its levels. A defect that is positive at mid-gap acts as a donor, and one that is negative as an acceptor, while a neutral one may still be a deep trap. There two charges are given where a level lies within 0.1 eV, and a neutral defect's spread carrier counts as given up. The screening length is 2π times the in-plane polarisability. One-electron levels are Kohn–Sham eigenvalues above that method's valence band, aligned by the far atoms with no charge correction. They're among the ten bands on either side of the last filled one, less those that spread over the cell. Without spin or spin–orbit coupling each holds two electrons. HSE06's solid reservoirs have r²SCAN+rVV10's cells, which are scaled to its own minimum unless they hold layers, chains or molecules. In a limit that is rich in one of the host's elements, the monolayer sets the other's, and no further compound is considered. A method in which the monolayer is unstable against its elements has no such limits. Heights count from the bent sheet, and nearest atoms are in Å from the defect's middle, with z along the normal. Moments are Hirshfeld's. A small v is a vacancy.", "notes": ["HSE06 suits metals poorly, so its formation energies that rest on metallic Pd are less sure, though the levels don't rest on that. In HSE06, r²SCAN+rVV10 and rev-vdW-DF2 that metal has a cohesion of about 3.0, 4.4 and 4.0 eV an atom.", "In HSE06 and r²SCAN+rVV10 neutral Pd_i is metastable, since the same atoms are lower as another defect, which is described at the end. No barrier between them was calculated, and no other neutral value is of that form.", "This interstitial is highly metastable, and pushes one of the host's atoms off its site at only some charges. Each form is the lowest that stayed inside the sheet, so its levels and its stable and mid-gap charges may join different centres, and depend on which forms count.", "In the screened hybrid the charge +2 is stable over less than 0.15 eV, which is within the method's error.", "In the screened hybrid the charge -1 is stable over less than 0.15 eV, which is within the method's error."], "host_values": {"lattice_constants_Å": {"HSE06": [3.287], "r²SCAN+rVV10": [3.299], "rev-vdW-DF2": [3.304]}, "bonds_in_HSE06_Å": {"W–Se": [2.52]}, "band_gap_eV": {"HSE06": 2.08, "screened hybrid": 2.58, "r²SCAN+rVV10": 1.7, "rev-vdW-DF2": 1.6, "r²SCAN+rVV10 with spin–orbit coupling": 1.41, "G₀W₀ from r²SCAN, on HSE06's structure": 2.35}, "valence_band_from_the_vacuum_eV": {"HSE06": -5.47, "screened hybrid": -5.77, "r²SCAN+rVV10": -5.34, "rev-vdW-DF2": -5.31, "r²SCAN+rVV10 with spin–orbit coupling": -5.09}, "static_screening_length_in_r²SCAN+rVV10_Å": 44.1, "formation_energy_eV_per_formula_unit": {"HSE06": -1.94, "r²SCAN+rVV10": -1.62, "rev-vdW-DF2": -1.48}}, "formation_energy_when_neutral_eV": {"caution": "Some of these results are doubtful; see the notes after them.", "from fcc Pd": {"HSE06": 5.33, "r²SCAN+rVV10": 5.42, "rev-vdW-DF2": 5.1}, "notes_on_the_results": {"caution": ["At the charge 0 the same atoms were 3.7 eV lower as another defect, in HSE06, which isn't counted."]}}, "energy_released_as_the_free_neutral_atom_joins_the_sheet_eV": {"HSE06": -2.38, "r²SCAN+rVV10": -1.0, "rev-vdW-DF2": -1.08}, "charge_with_the_Fermi_level_at_mid_gap": {"HSE06": "0", "screened hybrid": "0", "r²SCAN+rVV10": "0", "rev-vdW-DF2": "0"}, "charges_stable_within_the_gap": {"HSE06": [1, 0, -1, -2], "screened hybrid": [2, 1, 0, -1, -2]}, "charge_transition_levels": [{"transition": "(+2/+1)", "caution": "Some of these results are doubtful; see the notes after them.", "from_the_vacuum_eV": {"HSE06": -5.69, "screened hybrid": -5.72, "r²SCAN+rVV10": -5.74, "rev-vdW-DF2": -5.76, "r²SCAN+rVV10 with spin–orbit coupling": -5.71}, "above_the_valence_band_eV": {"HSE06": -0.22, "screened hybrid": 0.04, "r²SCAN+rVV10": -0.4, "rev-vdW-DF2": -0.44, "r²SCAN+rVV10 with spin–orbit coupling": -0.62}, "below_the_conduction_band_eV": {"HSE06": 2.29, "screened hybrid": 2.53, "r²SCAN+rVV10": 2.1, "rev-vdW-DF2": 2.04, "r²SCAN+rVV10 with spin–orbit coupling": 2.03}, "notes_on_the_results": {"caution": ["At the charge +1 the same atoms were 2.2 eV lower as another defect, in r²SCAN+rVV10's rough search, which isn't counted."]}}, {"transition": "(+1/0)", "caution": "Some of these results are doubtful; see the notes after them.", "from_the_vacuum_eV": {"HSE06": -4.89, "screened hybrid": -4.93, "r²SCAN+rVV10": -4.88, "rev-vdW-DF2": -5.08, "r²SCAN+rVV10 with spin–orbit coupling": -4.81}, "above_the_valence_band_eV": {"HSE06": 0.58, "screened hybrid": 0.84, "r²SCAN+rVV10": 0.46, "rev-vdW-DF2": 0.23, "r²SCAN+rVV10 with spin–orbit coupling": 0.28}, "below_the_conduction_band_eV": {"HSE06": 1.49, "screened hybrid": 1.74, "r²SCAN+rVV10": 1.24, "rev-vdW-DF2": 1.37, "r²SCAN+rVV10 with spin–orbit coupling": 1.13}, "notes_on_the_results": {"caution": ["At the charge +1 the same atoms were 2.2 eV lower as another defect, in r²SCAN+rVV10's rough search, which isn't counted. At the charge 0 the same atoms were 3.7 eV lower as another defect, in HSE06, which isn't counted."]}}, {"transition": "(0/-1)", "caution": "Some of these results are doubtful; see the notes after them.", "from_the_vacuum_eV": {"HSE06": -3.93, "screened hybrid": -3.89, "r²SCAN+rVV10": -3.98, "rev-vdW-DF2": -3.89, "r²SCAN+rVV10 with spin–orbit coupling": -4.03}, "above_the_valence_band_eV": {"HSE06": 1.54, "screened hybrid": 1.87, "r²SCAN+rVV10": 1.36, "rev-vdW-DF2": 1.43, "r²SCAN+rVV10 with spin–orbit coupling": 1.05}, "below_the_conduction_band_eV": {"HSE06": 0.53, "screened hybrid": 0.7, "r²SCAN+rVV10": 0.34, "rev-vdW-DF2": 0.17, "r²SCAN+rVV10 with spin–orbit coupling": 0.36}, "notes_on_the_results": {"caution": ["At the charge 0 the same atoms were 3.7 eV lower as another defect, in HSE06, which isn't counted. At the charge -1 the same atoms were 2.4 eV lower as another defect, in r²SCAN+rVV10's rough search, which isn't counted."]}}, {"transition": "(-1/-2)", "caution": "Some of these results are doubtful; see the notes after them.", "from_the_vacuum_eV": {"HSE06": -3.71, "screened hybrid": -3.8, "r²SCAN+rVV10": -3.77, "rev-vdW-DF2": -3.91, "r²SCAN+rVV10 with spin–orbit coupling": -3.71}, "above_the_valence_band_eV": {"HSE06": 1.76, "screened hybrid": 1.97, "r²SCAN+rVV10": 1.58, "rev-vdW-DF2": 1.41, "r²SCAN+rVV10 with spin–orbit coupling": 1.38}, "below_the_conduction_band_eV": {"HSE06": 0.32, "screened hybrid": 0.61, "r²SCAN+rVV10": 0.13, "rev-vdW-DF2": 0.19, "r²SCAN+rVV10 with spin–orbit coupling": 0.03}, "notes_on_the_results": {"caution": ["At the charge -1 the same atoms were 2.4 eV lower as another defect, in r²SCAN+rVV10's rough search, which isn't counted. At the charge -2 the same atoms were 0.2 eV lower as another defect, in HSE06, which isn't counted."]}}], "agreement_of_the_methods": "HSE06, r²SCAN+rVV10 and rev-vdW-DF2 agree on the sign of the formation energy from the elements, and span 0.32 eV, or 6% of the largest. HSE06, screened hybrid, r²SCAN+rVV10 and rev-vdW-DF2 agree on its charge at mid-gap. From the vacuum, the 4 functionals' (+2/+1) levels span 0.07 eV, or 3% of HSE06's gap. From the vacuum, the 4 functionals' (+1/0) levels span 0.20 eV, or 10% of HSE06's gap. From the vacuum, the 4 functionals' (0/-1) levels span 0.09 eV, or 4% of HSE06's gap. From the vacuum, the 4 functionals' (-1/-2) levels span 0.20 eV, or 10% of HSE06's gap.", "states": [{"charge": 2, "method": "HSE06", "net_spin_μB": 0, "structure": "One W lies 0.21 Å from the sheet's middle plane, in a hollow, with 1 Pd at 2.45 Å, 6 Se at 2.50 (×2), 2.61 (×2), 2.67 and 2.69 Å and 4 W at 2.52 (×2) and 3.73 (×2) Å. One Pd lies 0.75 Å along the normal and 0.66 Å sideways from a site of W, with 4 Se at 2.38, 2.43 and 2.59 (×2) Å and 5 W at 2.45, 2.85 (×2) and 3.58 (×2) Å. From it, that site's other neighbours are 2 Se at 3.67 Å. The sheet bends by 0.2 Å across the cell.", "Bader_charges_e": ["W +1.10", "Pd -0.19"], "one_electron_levels_in_the_gap_eV": {"HSE06": ["0.97: empty, 60% on W, 34% on Se, 6% on Pd", "1.17: empty, 50% on W, 37% on Se, 13% on Pd", "1.60: empty, 65% on W, 30% on Se, 5% on Pd", "1.84: empty, 74% on W, 25% on Se", "1.98: empty, 70% on W, 27% on Se", "2.03: empty, 59% on W, 39% on Se"], "r²SCAN+rVV10 with spin–orbit coupling": ["0.42 (×2): empty", "0.59 (×2): empty", "0.98 (×2): empty", "1.21 (×2): empty", "1.30 (×2): empty", "1.36 (×2): empty"]}, "charge_correction_eV": 2.93, "nearest_atoms": ["W 0.95 0.55 0.26", "Pd -0.95 -0.55 -0.80", "Se -2.03 -1.17 1.29", "Se -2.57 -1.48 -2.28", "Se -0.41 1.96 1.82", "Se 1.49 -1.33 1.82", "W 3.25 -0.47 0.17", "W 1.22 3.05 0.17", "Se -0.35 1.83 -1.61", "Se 1.41 -1.22 -1.61", "Se 2.86 1.65 1.78", "Se 2.80 1.62 -1.38", "W -2.15 -3.09 -0.30", "W -3.75 -0.32 -0.30", "W 1.38 -3.15 -0.01", "W -2.04 2.77 -0.01", "Se -0.31 -4.02 -1.77", "Se -3.64 1.75 -1.77"]}, {"charge": 1, "method": "HSE06", "net_spin_μB": 1, "structure": "One W lies 0.21 Å from the sheet's middle plane, in a hollow, with 1 Pd at 2.43 Å, 6 Se at 2.50 (×2), 2.61 (×2) and 2.70 (×2) Å and 4 W at 2.52 (×2) and 3.74 (×2) Å. One Pd lies 0.78 Å along the normal and 0.67 Å sideways from a site of W, with 4 Se at 2.38, 2.48 and 2.58 (×2) Å and 5 W at 2.43, 2.85 (×2) and 3.61 (×2) Å. From it, that site's other neighbours are 2 Se at 3.68 Å. The sheet bends by 0.2 Å across the cell.", "largest_moments_μB": ["W 0.34", "W 0.34", "Se 0.11"], "Bader_charges_e": ["W +1.12", "Pd -0.17"], "one_electron_levels_in_the_gap_eV": {"HSE06": ["0.58: up, filled, 61% on W, 34% on Se, 5% on Pd", "1.16: up, empty, 50% on W, 38% on Se, 12% on Pd", "1.66: up, empty, 66% on W, 30% on Se", "1.92 (×2): up, empty, 69% on W, 28% on Se", "1.33: down, empty, 60% on W, 36% on Se, 5% on Pd", "1.44: down, empty, 51% on W, 36% on Se, 13% on Pd", "1.74: down, empty, 66% on W, 29% on Se, 5% on Pd", "1.93: down, empty, 73% on W, 25% on Se"], "r²SCAN+rVV10 with spin–orbit coupling": ["0.33: filled", "0.66: empty", "0.71: empty", "0.86: empty", "1.06: empty", "1.10: empty", "1.27 (×2): empty", "1.31: empty"]}, "charge_correction_eV": 0.74, "nearest_atoms": ["W 0.94 0.54 0.26", "Pd -0.94 -0.54 -0.83", "Se -2.03 -1.18 1.31", "Se -2.56 -1.48 -2.29", "Se -0.42 1.96 1.81", "Se 1.49 -1.34 1.81", "W 3.25 -0.46 0.16", "W 1.23 3.04 0.16", "Se -0.35 1.84 -1.60", "Se 1.42 -1.23 -1.60", "Se 2.87 1.65 1.77", "Se 2.80 1.62 -1.38", "W -3.74 -0.31 -0.30", "W -2.14 -3.08 -0.30", "W -2.03 2.80 -0.01", "W 1.41 -3.16 -0.01", "Se -3.62 1.75 -1.77", "Se -0.30 -4.01 -1.77"]}, {"charge": 0, "method": "HSE06", "net_spin_μB": 0, "structure": "One W lies 0.48 Å along the normal and 0.96 Å sideways from a site of W, with 1 Pd at 2.38 Å, 7 Se at 2.44 (×2), 2.74, 2.79 (×2), 2.95 and 3.37 Å and 4 W at 2.72 (×2) and 3.56 (×2) Å. From it, that site's other neighbours are 1 Se at 4.60 Å. One Pd lies 1.28 Å along the normal and 0.57 Å sideways from a site of W, with 4 Se at 2.31, 2.45 (×2) and 2.85 Å and 3 W at 2.38 and 3.00 (×2) Å. The sheet bends by 0.2 Å across the cell.", "Bader_charges_e": ["W +1.12", "Pd -0.19"], "one_electron_levels_in_the_gap_eV": {"HSE06": ["0.24: filled, 59% on W, 36% on Se, 5% on Pd", "1.65: empty, 45% on Se, 41% on W, 14% on Pd", "1.72: empty, 62% on W, 32% on Se, 5% on Pd", "1.94: empty, 76% on W, 20% on Se"], "r²SCAN+rVV10 with spin–orbit coupling": ["0.07 (×2): filled", "1.04 (×2): empty", "1.14 (×2): empty", "1.30 (×2): empty"]}, "nearest_atoms": ["W 0.66 0.38 0.49", "Pd -0.66 -0.38 -1.34", "Se -1.61 -0.93 1.29", "Se -2.43 -1.40 -2.41", "Se -0.30 2.13 1.89", "Se 1.70 -1.33 1.89", "Se -0.13 1.99 -1.65", "Se 1.65 -1.11 -1.65", "W 3.27 -0.29 0.12", "W 1.39 2.98 0.12", "Se 2.98 1.72 1.73", "W -1.85 -2.93 -0.31", "W -3.46 -0.14 -0.31", "Se 3.05 1.76 -1.45", "W -1.84 2.85 -0.05", "W 1.55 -3.02 -0.05", "Se -0.11 -3.93 -1.80", "Se -3.46 1.87 -1.80"], "next_states_found": [{"higher_by_eV": {"HSE06": 0.06}, "net_spin_μB": 2, "structure": "One W lies 0.17 Å from the sheet's middle plane, in a hollow, with 1 Pd at 2.44 Å, 6 Se at 2.50 (×2), 2.58 (×2) and 2.69 (×2) Å and 4 W at 2.52 (×2) and 3.75 (×2) Å. One Pd lies 0.74 Å along the normal and 0.70 Å sideways from a site of W, with 4 Se at 2.37, 2.44 and 2.64 (×2) Å and 5 W at 2.44, 2.85 (×2) and 3.60 (×2) Å. From it, that site's other neighbours are 2 Se at 3.64 Å. The sheet bends by 0.2 Å across the cell."}, {"higher_by_eV": {"HSE06": 0.07}, "net_spin_μB": 0, "structure": "One W lies 0.18 Å from the sheet's middle plane, in a hollow, with 1 Pd at 2.44 Å, 6 Se at 2.50 (×2), 2.59 (×2) and 2.70 (×2) Å and 4 W at 2.52 (×2) and 3.75 (×2) Å. One Pd lies 0.76 Å along the normal and 0.70 Å sideways from a site of W, with 4 Se at 2.37, 2.46 and 2.62 (×2) Å and 3 W at 2.44 and 2.84 (×2) Å. From it, that site's other neighbours are 2 Se at 3.66 Å. The sheet bends by 0.2 Å across the cell. Its moments are opposed (a broken-symmetry state), so this isn't a true gap between multiplets."}]}, {"charge": -1, "method": "HSE06", "net_spin_μB": 1, "structure": "One W lies in the sheet's middle plane, in a hollow, with 6 Se at 2.50 (×2), 2.52, 2.68, 2.71 and 2.76 Å, 1 Pd at 2.55 Å and 4 W at 2.55 (×2), 3.71 and 3.75 Å. One Pd lies 0.81 Å along the normal and 1.35 Å sideways from a site of W, with 4 Se at 2.36, 2.44 and 2.61 (×2) Å and 3 W at 2.55, 2.58 and 2.65 Å. From it, that site's other neighbours are 3 Se at 3.22, 3.46 and 4.22 Å. The sheet bends by 0.2 Å across the cell.", "largest_moments_μB": ["W 0.23", "W 0.19", "Se 0.18", "W 0.13", "Pd 0.11", "W 0.08", "W -0.07"], "Bader_charges_e": ["W +1.18", "Pd -0.24"], "one_electron_levels_in_the_gap_eV": {"HSE06": ["0.24: up, filled, 56% on Se, 28% on W, 16% on Pd", "0.57: up, filled, 66% on W, 31% on Se", "0.92: up, filled, 50% on W, 40% on Se, 10% on Pd", "1.76: up, empty, 67% on W, 30% on Se", "0.36: down, filled, 55% on Se, 29% on W, 16% on Pd", "0.63: down, filled, 65% on W, 33% on Se", "1.59: down, empty, 50% on W, 41% on Se, 9% on Pd", "1.82: down, empty, 68% on W, 28% on Se"], "r²SCAN+rVV10 with spin–orbit coupling": ["0.10: filled", "0.19: filled", "0.38: filled", "0.43: filled", "0.70: filled", "0.98: empty", "1.17: empty", "1.21: empty"]}, "charge_correction_eV": 0.74, "nearest_atoms": ["W -1.20 0.29 0.05", "Pd 1.18 0.19 0.96", "Se 1.55 -1.36 -1.12", "Se -0.12 1.92 1.87", "Se 1.99 -1.80 2.12", "Se -1.70 -1.52 -1.60", "Se -1.74 -1.51 1.71", "Se 0.03 1.73 -1.62", "W -1.63 2.80 -0.02", "W -3.54 -0.74 0.01", "W 3.52 -0.65 0.26", "Se 3.31 1.44 1.81", "W 1.65 2.66 0.13", "Se -3.18 1.35 1.55", "Se -3.16 1.34 -1.59", "Se 3.25 1.34 -1.41", "W -1.65 -3.44 0.08", "W 1.68 -3.47 0.21"], "next_states_found": [{"higher_by_eV": {"HSE06": 0.44}, "net_spin_μB": 3, "structure": "One W lies 0.17 Å from the sheet's middle plane, in a hollow, with 1 Pd at 2.46 Å, 6 Se at 2.50 (×2), 2.58 (×2), 2.64 and 2.66 Å and 4 W at 2.53 (×2) and 3.79 (×2) Å. One Pd lies 0.75 Å along the normal and 0.69 Å sideways from a site of W, with 4 Se at 2.37, 2.43 and 2.62 (×2) Å and 3 W at 2.46 and 2.85 (×2) Å. From it, that site's other neighbours are 2 Se at 3.63 Å. The sheet bends by 0.2 Å across the cell."}]}, {"charge": -2, "method": "HSE06", "net_spin_μB": 0, "structure": "One Pd lies 1.48 Å from the sheet's middle plane, in a hollow, with 3 Se at 2.31, 2.33 and 2.52 Å and 3 W at 2.46, 2.68 and 2.74 Å. Of the host's atoms, these have drawn together: W–W from 3.29 to 2.84 Å. Of the host's atoms, these have drawn apart: Se–W from 2.52 to 3.05 Å and Se–W from 2.52 to 3.68 Å. The sheet bends by 0.2 Å across the cell.", "Bader_charges_e": ["Pd -0.35"], "one_electron_levels_in_the_gap_eV": {"HSE06": ["0.18: filled, 66% on W, 31% on Se", "0.56: filled, 56% on W, 32% on Se, 11% on Pd", "1.32: filled, 60% on W, 36% on Se", "2.02: empty, 60% on W, 35% on Se, 5% on Pd"], "r²SCAN+rVV10 with spin–orbit coupling": ["0.36 (×2): filled", "1.01 (×2): filled", "1.33 (×2): empty"]}, "charge_correction_eV": 3.01, "nearest_atoms": ["Pd 0.00 0.00 1.67", "Se 0.74 -2.12 2.21", "Se -1.50 1.73 2.11", "W -1.79 -0.52 0.08", "Se 2.14 1.30 1.93", "W 2.19 -0.81 0.36", "W 0.35 2.36 0.31", "Se 0.26 -1.54 -1.17", "Se -3.07 -1.68 1.86", "Se -1.21 1.34 -1.48", "Se 1.94 1.14 -1.27"]}], "lowest_neutral_shapes_of_the_search": [{"method": "r²SCAN+rVV10, roughly, in the small cell", "above_the_lowest_eV": 0.0, "net_spin_μB": 0, "structure": "One W lies 0.51 Å along the normal and 0.97 Å sideways from a site of W, with 1 Pd at 2.38 Å, 6 Se at 2.44 (×2), 2.74, 2.80 (×2) and 2.98 Å and 4 W at 2.71 (×2) and 3.56 (×2) Å. From it, that site's other neighbours are 1 Se at 4.61 Å. One Pd lies 1.25 Å along the normal and 0.57 Å sideways from a site of W, with 4 Se at 2.31, 2.43, 2.45 and 2.85 Å and 3 W at 2.38, 2.95 and 2.99 Å."}, {"method": "r²SCAN+rVV10, roughly, in the small cell", "above_the_lowest_eV": 0.17, "net_spin_μB": 0, "structure": "One W lies 0.06 Å from the sheet's middle plane, in a hollow, with 7 Se at 2.50 (×2), 2.53, 2.67, 2.72, 2.77 and 3.37 Å, 4 W at 2.54 (×2), 3.69 and 3.73 Å and 1 Pd at 2.58 Å. One Pd lies 0.74 Å along the normal and 1.39 Å sideways from a site of W, with 4 Se at 2.37, 2.44, 2.52 and 2.57 Å and 3 W at 2.56, 2.58 and 2.60 Å. From it, that site's other neighbours are 3 Se at 3.22, 3.47 and 4.23 Å."}, {"method": "r²SCAN+rVV10, roughly, in the small cell", "above_the_lowest_eV": 0.2, "net_spin_μB": 0, "structure": "One W lies 0.24 Å from the sheet's middle plane, in a hollow, with 1 Pd at 2.42 Å, 6 Se at 2.50 (×2), 2.62 (×2), 2.72 and 2.75 Å and 4 W at 2.52 (×2), 3.72 and 3.74 Å. One Pd lies 0.78 Å along the normal and 0.67 Å sideways from a site of W, with 4 Se at 2.38, 2.52 (×2) and 2.57 Å and 4 W at 2.42, 2.83 (×2) and 3.57 Å. From it, that site's other neighbours are 2 Se at 3.65 and 3.70 Å."}, {"method": "r²SCAN+rVV10, roughly, in the small cell", "above_the_lowest_eV": 0.5, "net_spin_μB": 0, "structure": "One W lies in the sheet's middle plane, in a hollow, with 1 Pd at 2.41 Å, 6 Se at 2.48 (×2), 2.63 (×2) and 2.67 (×2) Å and 3 W at 2.49, 2.53 and 3.67 Å. One Pd lies 1.18 Å sideways from a site of W, with 4 Se at 2.37 (×2) and 2.51 (×2) Å and 4 W at 2.41, 2.60, 2.65 and 3.60 Å. From it, that site's other neighbours are 2 Se at 3.66 Å. Of the host's atoms, these have drawn together: W–W from 3.30 to 2.90 Å."}], "the_same_neutral_atoms_as_another_defect": {"lower_by_eV": {"HSE06": 3.74, "r²SCAN+rVV10": 3.25}, "method": "HSE06", "net_spin_μB": 0, "structure": "One Pd lies 1.40 Å beyond the sheet's outer plane of atoms, in line with a site of W along the normal, with 3 Se at 2.45 Å and 1 W at 2.98 Å."}, "run_times": ["r²SCAN+rVV10 single point in our DFT code (48 atoms): 18 s on 4 vCPUs (AMD EPYC).", "r²SCAN+rVV10 rough relaxations of the search, up to eight in turn, in our DFT code, 23 runs (49 atoms): 119 to 2,215 s each on 4 vCPUs (AMD EPYC, Intel Xeon).", "relaxations with a learned potential, and not DFT (49 atoms): 15 s on one shared H100.", "relaxations with the learned potential PET-MAD, and not DFT (49 atoms): 171 s on 16 vCPUs (AMD EPYC).", "r²SCAN+rVV10 single point in our DFT code, 7 runs (108 to 109 atoms): 36 to 223 s each on 16 vCPUs (AMD EPYC, Intel Xeon).", "r²SCAN+rVV10 relaxation in our DFT code, 18 runs (109 atoms): 81 to 583 s each on 16 vCPUs (AMD EPYC, AMD EPYC 9R45, Intel Xeon).", "HSE06 single point in our DFT code (108 atoms): 14 s on one H200.", "HSE06 relaxation in our DFT code, 15 runs (109 atoms): 264 to 5,837 s each on 16 vCPUs (AMD EPYC, AMD EPYC 9755, Intel Xeon).", "r²SCAN+rVV10 search for a lower electronic state in our DFT code, 7 runs (109 atoms): 286 to 2,509 s each on 16 vCPUs (AMD EPYC, Intel Xeon).", "HSE06 search for a lower electronic state in our DFT code (109 atoms): 2,227 s on 16 vCPUs (AMD EPYC).", "HSE06 search for a lower electronic state in our DFT code, 6 runs (109 atoms): 49 to 142 s each on one H100.", "screened hybrid single point in our DFT code (108 atoms): 24 s on one H100.", "screened hybrid single point with a search for a lower electronic state in our DFT code, 5 runs (109 atoms): 43 to 136 s each on one H100.", "rev-vdW-DF2 single point in our DFT code (108 atoms): 27 s on 16 vCPUs (AMD EPYC).", "rev-vdW-DF2 relaxation with a search for a lower electronic state in our DFT code, 5 runs (109 atoms): 135 to 362 s each on 16 vCPUs (AMD EPYC, Intel Xeon).", "r²SCAN+rVV10 spin–orbit single point in our DFT code (108 atoms): 14 s on one H100.", "r²SCAN+rVV10 spin–orbit single point with a search for a lower electronic state in our DFT code, 5 runs (109 atoms): 21 to 46 s each on one H100."]}